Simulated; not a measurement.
{"formula": "CoTiO3", "space_group": "R-3", "property": "shifts of the vibrations at Γ with pressure", "method": {"name": "harmonic modes at Γ, from force constants by displacements in r²SCAN+U, in cells with 2% less and more volume, with the shape and atoms relaxed, in the same magnetic order", "program": "The DFT code, with our own scripts for the modes and their slopes", "known_error": "We haven't tested a magnet's slopes against measurement, but in 14 insulators without moments, half of 62 measured slopes, all under 10 cm⁻¹ per GPa, were met within 0.4."}, "notes": ["A Grüneisen parameter is −d ln ν/d ln V, and a slope is that times the frequency over the bulk modulus, both at zero pressure and 0 K.", "In our tests, two codes' Grüneisen parameters differed by up to 0.15 for lines above 170 cm⁻¹, and mostly by up to 0.4 for those from 90 to 150, and none under 90 was compared. For a line near 90 cm⁻¹ that pressure softens fast, they were −5.9 and −4.4.", "Polar modes are taken at their transverse frequencies.", "The remaining notes are on the crystal's structure and ground state.", "In our tests on oxides, the gap in r²SCAN with a U missed measured ones by 0.5 eV on average, and was about as often too wide as too narrow.", "r²SCAN+U can choose the wrong magnetic order, or give one to a crystal that really has none."], "structure": {"cell": {"a": 5.08, "c": 13.896}, "sites": [["Co", "6c", 0, 0, 0.1432], ["Ti", "6c", 0, 0, 0.3546], ["O", "18f", 0.0183, 0.3719, 0.9208]], "relaxed_in": "r²SCAN+U (U = 2.3 eV on Co and 1.4 eV on Ti)", "starting_structure": "a measured one from the Crystallography Open Database"}, "values": {"highest_mode_slope_cm-1_per_GPa": 3.5, "highest_mode_gruneisen_parameter": 0.97, "least_gruneisen_parameter_of_modes_from_50_cm-1": 0.79, "modes": [{"frequency_cm-1": 166, "symmetry": "Ag", "allowed_in": "Raman", "gruneisen_parameter": 2.5, "slope_cm-1_per_GPa": 2.2, "kinetic_energy_and_motion": "Co 87%"}, {"frequency_cm-1": 213, "symmetry": "Eg", "allowed_in": "Raman", "gruneisen_parameter": 1.71, "slope_cm-1_per_GPa": 1.9, "kinetic_energy_and_motion": "Co 89%"}, {"frequency_cm-1": 232, "symmetry": "Eu", "allowed_in": "infrared", "gruneisen_parameter": 1.94, "slope_cm-1_per_GPa": 2.4, "kinetic_energy_and_motion": "Co 48%, Ti 39%"}, {"frequency_cm-1": 233, "symmetry": "Au", "allowed_in": "infrared", "gruneisen_parameter": 2.48, "slope_cm-1_per_GPa": 3.0, "kinetic_energy_and_motion": "Co 53%, O 45%"}, {"frequency_cm-1": 244, "symmetry": "Ag", "allowed_in": "Raman", "gruneisen_parameter": 1.17, "slope_cm-1_per_GPa": 1.5, "kinetic_energy_and_motion": "Ti 86%"}, {"frequency_cm-1": 272, "symmetry": "Eg", "allowed_in": "Raman", "gruneisen_parameter": 1.1, "slope_cm-1_per_GPa": 1.6, "kinetic_energy_and_motion": "O 93%"}, {"frequency_cm-1": 302, "symmetry": "Eu", "allowed_in": "infrared", "gruneisen_parameter": 1.99, "slope_cm-1_per_GPa": 3.1, "kinetic_energy_and_motion": "O 76%; stretches Ti–O"}, {"frequency_cm-1": 335, "symmetry": "Eg", "allowed_in": "Raman", "gruneisen_parameter": 1.42, "slope_cm-1_per_GPa": 2.5, "kinetic_energy_and_motion": "Ti 53%, O 44%; stretches Ti–O"}, {"frequency_cm-1": 385, "symmetry": "Ag", "allowed_in": "Raman", "gruneisen_parameter": 0.97, "slope_cm-1_per_GPa": 2.0, "kinetic_energy_and_motion": "O 99%"}, {"frequency_cm-1": 385, "symmetry": "Au", "allowed_in": "infrared", "gruneisen_parameter": 0.79, "slope_cm-1_per_GPa": 1.6, "kinetic_energy_and_motion": "O 59%, Ti 33%"}, {"frequency_cm-1": 421, "symmetry": "Eu", "allowed_in": "infrared", "gruneisen_parameter": 1.52, "slope_cm-1_per_GPa": 3.3, "kinetic_energy_and_motion": "O 92%"}, {"frequency_cm-1": 466, "symmetry": "Eg", "allowed_in": "Raman", "gruneisen_parameter": 1.06, "slope_cm-1_per_GPa": 2.6, "kinetic_energy_and_motion": "O 68%, Ti 28%"}, {"frequency_cm-1": 478, "symmetry": "Ag", "allowed_in": "Raman", "gruneisen_parameter": 1.5, "slope_cm-1_per_GPa": 3.8, "kinetic_energy_and_motion": "O 99%; stretches Ti–O"}, {"frequency_cm-1": 496, "symmetry": "Au", "allowed_in": "infrared", "gruneisen_parameter": 1.55, "slope_cm-1_per_GPa": 4.0, "kinetic_energy_and_motion": "O 70%, Ti 29%; stretches Ti–O"}, {"frequency_cm-1": 513, "symmetry": "Eu", "allowed_in": "infrared", "gruneisen_parameter": 1.61, "slope_cm-1_per_GPa": 4.3, "kinetic_energy_and_motion": "O 87%; stretches Ti–O"}, {"frequency_cm-1": 606, "symmetry": "Eg", "allowed_in": "Raman", "gruneisen_parameter": 1.52, "slope_cm-1_per_GPa": 4.8, "kinetic_energy_and_motion": "O 88%; stretches Ti–O"}, {"frequency_cm-1": 678, "symmetry": "Au", "allowed_in": "infrared", "gruneisen_parameter": 0.84, "slope_cm-1_per_GPa": 3.0, "kinetic_energy_and_motion": "O 95%; stretches Ti–O"}, {"frequency_cm-1": 694, "symmetry": "Ag", "allowed_in": "Raman", "gruneisen_parameter": 0.97, "slope_cm-1_per_GPa": 3.5, "kinetic_energy_and_motion": "O 99%; stretches Ti–O"}], "bulk_modulus_GPa": 191, "percent_change_of_axes_for_1_percent_of_volume": {"a": 0.26, "c": 0.47}}, "measured": ["The measured highest Raman-active phonon that isn't an LO mode is 693 cm⁻¹, at room temperature, by Raman scattering, on a single crystal (Dubrovin et al., arXiv:2008.05237, 2020).", "A measured frequency includes anharmonicity, which a harmonic one leaves out, and a mode that the measurement doesn't see can lie higher."], "ground_state": {"method": "r²SCAN+U", "program": "dft", "energy_above_hull_meV_per_atom": 0, "magnetic_order": "antiferromagnetic"}, "notes_on_the_results": {"notes": ["A separate calculation of its harmonic spectrum, by frozen waves, found no imaginary mode at its own wavevectors."]}, "run_times": {"this_property": ["r²SCAN+U relaxation in a fixed cell, 5 runs (20 atoms, 242 k-points, spin-polarised): from 15 s (4 steps) to 27 s (5 steps) on 16 vCPUs (AMD EPYC), summing to 99 s.", "r²SCAN+U finite-difference Γ-point phonons with their ground state, 3 runs (20 atoms, 81 k-points, spin-polarised): 3.5 to 4.2 min each on 16 vCPUs (AMD EPYC), summing to 12 min.", "Together these used 3.5 vCPU-hours."]}}